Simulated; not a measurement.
{"formula": "Ba2IrPd3Sn4", "space_group": "P-4m2", "property": "Mössbauer parameters", "of": {"nucleus": "193Ir"}, "method": {"name": "r²SCAN", "program": "dft", "known_error": "These runs use's own PAW data, which differ from the ground state's."}, "notes": ["Spin–orbit coupling is left out, which can move the gradients at and beside Ir and Sn. In our tests it moved some heavy elements' by next to nothing, and Bi's in Bi₂Se₃ by over half."], "caution": "Some of these results are doubtful; see the notes after them.", "values": {"sites": {"Ir": {"isomer_shift_mm_per_s": -0.1, "quadrupole_splitting_mm_per_s": 0.06}}}, "structure": {"cell": {"a": 4.677, "c": 11.06}, "sites": [["Ba", "2g", 0, 0.5, 0.2463], ["Ir", "1a", 0, 0, 0], ["Pd", "1b", 0.5, 0.5, 0], ["Pd", "2g", 0, 0.5, 0.6306], ["Sn", "1c", 0.5, 0.5, 0.5], ["Sn", "1d", 0, 0, 0.5], ["Sn", "2g", 0, 0.5, 0.8823]], "relaxed_in": "r²SCAN", "starting_structure": "a calculated one from the Alexandria database"}, "ground_state": {"method": "r²SCAN", "program": "dft", "energy_above_hull_meV_per_atom": 19, "magnetic_order": "none"}, "notes_on_the_results": {"notes": ["The parameters are for atoms at rest. Velocities are for the γ ray of 73 keV. The splitting has the sign of eQVzz, for the ground level's tabulated quadrupole moment Q of +751 mb (Stone, IAEA, INDC(NDS)-0833, 2021).", "At Ir, a coarser mesh of k-points changes the quadrupole splitting by 0.03 mm/s.", "So its gradient, in 10²¹ V/m², isn't given as a value: Vzz = +0.41 along c and η = 0.", "By Löwdin's projections in the DFT code, Ir's d orbitals hold 8.21 electrons, and dxy + dx²−y² − (dxz + dyz)/2 − dz² is −0.24, with z along the axis of Vzz. These counts move charge from anions to cations, so they compare only between sites with like neighbours, and to about 0.03 electron. A positive imbalance makes Vzz more positive, but uneven p orbitals, which aren't counted, often outweigh it.", "The isomer shift is against Ir metal, from the density at the nucleus by a straight line that is fitted to the measured shifts of 7 sites. So few sites make the known error itself unsure, and five of them are complex ions, which we calculated in salts of our own choice."]}, "run_times": {"this_property": ["r²SCAN single point with electric field gradients (10 atoms, 1,620 k-points): 82 s on 4 vCPUs (Intel Xeon).", "r²SCAN single point with electric field gradients on a coarser k-mesh as a check (10 atoms, 768 k-points): 44 s on 4 vCPUs (Intel Xeon).", "r²SCAN single point (10 atoms, 384 k-points): 55 s on 4 vCPUs (AMD EPYC).", "Together these used 12 vCPU-minutes."]}}